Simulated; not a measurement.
{"formula": "FrNa2Be6(BO3)5", "space_group": "C2", "property": "relaxed structure and formation energy", "method": {"name": "r²SCAN", "program": "dft", "known_error": "On oxides and halides in our tests, it missed measured formation enthalpies by 0.07 eV per atom and volumes by 1% on average."}, "notes": ["A learned potential took the relaxation's first steps, and DFT finished it. No distortion of lower symmetry was looked for, except any that an order of spins or orbitals brings, so the crystal may be unstable against one.", "The values with spin–orbit coupling rest on a further run, with no atom moved. All the others leave it out.", "The hull is built from a list of measured and predicted phases of these elements, in the same method. Most of those were relaxed by a learned potential and then loosely by DFT, which in a few left the potential's cell as it was.", "A label such as Be1 counts that element's sites, in the structure's order.", "Our list of phases has no other structure of this formula, so none was compared.", "Nearly all the compounds of Fr from which the hull is built are copies of like elements' compounds, so a missing competing phase is likelier than usual.", "Francium has no stable isotope, so this crystal is radioactive.", "The gap in r²SCAN is typically 20 to 30% too narrow, by our tests."], "values": {"formation_energy_eV_per_atom": -2.704, "energy_above_hull_meV_per_atom": 5, "band_gap_eV": 4.93, "gap_is_direct": true, "least_direct_gap_eV": 4.93, "density_g_per_cm3": 3.16, "volume_Å3_per_atom": 11.19, "magnetic_order": "none", "formation_energy_with_spin_orbit_eV_per_atom": -2.704, "band_gap_with_spin_orbit_eV": 4.93, "least_direct_gap_with_spin_orbit_eV": 4.93, "dimensions_of_bonding": 3, "is_polar": true, "nearest_neighbours_Å": {"B–O": 1.36, "Be–O": 1.53, "Na–O": 2.35, "Fr–O": 3.24}, "neighbours": {"Fr": "10 O at 3.24 to 3.85 Å [2 more O at 3.99 Å]", "Na": "7 O at 2.35 to 2.68 Å", "Be1, Be2 and Be3": "4 O at 1.53 to 1.68 Å [BeO₄ tetrahedron, angles 103 to 123°]", "B1, B2 and B3": "3 O at 1.36 to 1.42 Å", "O1": "1 B at 1.37 Å, 2 Be at 1.68 Å and 2 Na at 2.68 Å", "O2": "1 B at 1.37 Å, 2 Be at 1.62 and 1.66 Å and 1 Na at 2.54 Å", "O3": "1 B at 1.36 Å, 1 Be at 1.53 Å and 1 Na at 2.35 Å", "O4": "1 B at 1.38 Å, 2 Be at 1.65 and 1.66 Å, 1 Na at 2.62 Å and 1 Fr at 3.85 Å", "O5": "1 B at 1.36 Å, 1 Be at 1.57 Å and 2 Fr at 3.24 and 3.28 Å", "O6 and O7": "1 B at 1.37 Å, 2 Be at 1.62 to 1.66 Å and 1 Fr at 3.35 to 3.46 Å", "O8": "1 B at 1.42 Å, 1 Be at 1.61 Å and 3 Na (1 at 2.45, 1 at 2.49 and 1 at 2.50 Å)"}, "shortest_distances_of_other_pairs_Å": {"Be–Be": 2.56, "Na–B": 2.82, "Na–Be": 2.82, "Na–Na": 3.1, "Fr–B": 3.81, "Fr–Be": 3.86}, "lowest_mixture_of_other_formulas": [{"formula": "FrBe4(BO3)3", "space_group": "Pnma", "share_of_atoms": 0.586, "formation_energy_eV_per_atom": -2.765, "structure_is_by_analogy": true}, {"formula": "Na2BeB2O5", "space_group": "C2/c", "share_of_atoms": 0.345, "formation_energy_eV_per_atom": -2.558, "structure_is_from": "the Materials Project"}, {"formula": "BeO", "space_group": "P6_3mc", "share_of_atoms": 0.069, "formation_energy_eV_per_atom": -2.978, "structure_is_from": "the Materials Project"}], "energy_above_that_mixture_meV_per_atom": 5}, "structure": {"cell": {"a": 13.902, "b": 4.421, "c": 10.849, "beta": 103.19}, "sites": [["Fr", "2a", 0, 0.016, 0], ["Na", "4c", 0.1859, 0.5366, 0.5412], ["Be", "4c", 0.0123, 0.5435, 0.6346], ["Be", "4c", 0.1424, 0.0436, 0.7013], ["Be", "4c", 0.2428, 0.5397, 0.0779], ["B", "2b", 0, 0.0497, 0.5], ["B", "4c", 0.1621, 0.5424, 0.8356], ["B", "4c", 0.1666, 0.5271, 0.2766], ["O", "2b", 0, 0.7407, 0.5], ["O", "4c", 0.0537, 0.2073, 0.6011], ["O", "4c", 0.0888, 0.5229, 0.3328], ["O", "4c", 0.1095, 0.6972, 0.7314], ["O", "4c", 0.1562, 0.5224, 0.1488], ["O", "4c", 0.1642, 0.2333, 0.8339], ["O", "4c", 0.2116, 0.6985, 0.9395], ["O", "4c", 0.2384, 0.0355, 0.6412]], "relaxed_in": "r²SCAN", "before_relaxation": {"source": "a guess, made by putting other elements into another crystal's structure, with its cell estimated from like compounds, by learned potentials and a fit to DFT's volumes", "space_group": "C2", "cell": {"a": 13.95, "b": 4.432, "c": 10.846, "beta": 103.02}, "sites": [["Fr", "2a", 0, 0, 0], ["Na", "4c", 0.1856, 0.5394, 0.5414], ["Be", "4c", 0.0117, 0.5437, 0.6345], ["Be", "4c", 0.142, 0.0434, 0.7017], ["Be", "4c", 0.2429, 0.5382, 0.0778], ["B", "2b", 0, 0.0502, 0.5], ["B", "4c", 0.1615, 0.5424, 0.836], ["B", "4c", 0.1673, 0.5263, 0.2766], ["O", "2b", 0, 0.7411, 0.5], ["O", "4c", 0.0536, 0.2076, 0.601], ["O", "4c", 0.09, 0.5266, 0.334], ["O", "4c", 0.1087, 0.6968, 0.7319], ["O", "4c", 0.1561, 0.5184, 0.1485], ["O", "4c", 0.1639, 0.2332, 0.8346], ["O", "4c", 0.2108, 0.6989, 0.9398], ["O", "4c", 0.2379, 0.0337, 0.6417]]}}, "notes_on_the_results": {"notes": ["Through its 7 O, Na shares a face with 1 Be, edges with 2 Na, 3 Be and 1 B, and corners with 3 Na, 1 Be and 5 B. Through its 4 O, Be1 shares a face with 1 Na, an edge with 1 Na, and corners with 3 Be (Be–O–Be 117 to 120°) and 4 B. Through its 4 O, Be2 shares edges with 2 Na, and corners with 1 Na, 3 Be (Be–O–Be 102 to 120°) and 4 B. Through its 4 O, Be3 shares corners with 3 Be (Be–O–Be 102 to 118°) and 4 B. Through its 3 O, B1 shares corners with 4 Na and 6 Be. Through its 3 O, B2 shares corners with 1 Na and 6 Be. Through its 3 O, B3 shares an edge with 1 Na, and corners with 2 Na and 3 Be. That count leaves out Fr.", "The formation energy is relative to bcc Fr (a calculated form, as the solid has never been made), bcc Na, hcp Be, α-rhombohedral B and O₂ molecules.", "The relaxed crystal is itself among the listed phases, one built by analogy with a form of CsNa₂Be₆B₅O₁₅.", "No moments survive from a start with parallel spins.", "The band gap is direct, at Γ."]}, "run_times": {"relaxation_and_ground_state": ["The learned potential PET-MAD, first guess at the structure, which DFT may not use (29 atoms): 22 s on 4 vCPUs (AMD EPYC).", "r²SCAN single point, 2 runs (29 atoms): 29 s (144 k-points) and 52 s (30 k-points, spin-polarised) on 16 vCPUs (Intel Xeon).", "r²SCAN single point (29 atoms, 25 k-points): 39 s on 4 vCPUs (Intel Xeon).", "r²SCAN relaxation (29 atoms, 30 k-points, 8 steps): 75 s on 16 vCPUs (Intel Xeon).", "r²SCAN single point with band energies (29 atoms, 30 k-points, bands at 77 k-points): 44 s on 16 vCPUs (Intel Xeon).", "r²SCAN single point with band energies (29 atoms, 30 k-points, bands at 5 k-points): 57 s on 4 vCPUs (Intel Xeon).", "r²SCAN+SOC single point with band energies (29 atoms, 25 k-points, bands at 10 k-points): 66 s on 16 vCPUs (Intel Xeon).", "Together these used 79 vCPU-minutes."]}}